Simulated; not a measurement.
{"formula": "FeCoGeSi", "space_group": "P2_1", "property": "magnetocrystalline anisotropy and orbital moments", "method": {"name": "r²SCAN with spin–orbit coupling, in the projected form, by second variation, summed by tetrahedra, without the spins' canting", "program": "dft", "known_error": "On 20 ferromagnetic metals in our tests, given their measured structures and orders, it had the measured easy direction for 16 and the anisotropy constant within a factor of two for 10, but another order can reverse its sign. r²SCAN has no unique form for spins that can tilt. On 60 random magnets with small cells, in the DFT code but with smearing, older PAW data and coarser k-meshes, the spin–orbit part in its multicollinear form, which we trust less, differed from the projected form's by a median of 21%, and had the other sign for 6."}, "notes": ["The anisotropy is for 0 K, and includes the dipolar energy. We haven't tested the orbital moments against measurements.", "The remaining notes are on the crystal's structure and ground state.", "r²SCAN puts the magnetic metals Cr, Fe and Co too low in energy beside many of their compounds, so one that has been made can seem unstable, most of all where that element is among its competing phases.", "r²SCAN can give a metal moments that are too large, or that the real one lacks, and can choose the wrong order."], "caution": "Some of these results are doubtful; see the notes after them.", "structure": {"cell": {"a": 4.531, "b": 4.489, "c": 4.526, "beta": 90.67}, "sites": [["Fe", "2a", 0.1314, 0, 0.3826], ["Co", "2a", 0.3606, 0.2722, 0.894], ["Ge", "2a", 0.3415, 0.4794, 0.407], ["Si", "2a", 0.1564, 0.7972, 0.914]], "relaxed_in": "r²SCAN", "starting_structure": "a calculated one, made by putting other elements into a structure from the Materials Project or the Crystallography Open Database and relaxing it with the learned potential PET-OMat"}, "values": {"anisotropy_constant_MJ_per_m3": 0.07, "anisotropy_energy_meV_per_magnetic_atom": 0.02, "easy_axis": "[0.44 0 1]", "hard_axis": "b", "direction_is_clear_of_the_k_point_error": false, "spin_magnetisation_T": 0.35, "orbital_moments_μB": {"spins along [0.44 0 1]": {"Fe": 0.025, "Co": 0.008}, "spins along [1 0 −0.43]": {"Fe": 0.021, "Co": 0.005}}}, "ground_state": {"method": "r²SCAN", "program": "dft", "energy_above_hull_meV_per_atom": 146, "magnetic_order": "ferromagnetic", "kind_of_order_is_decided_in_this_method": false}, "notes_on_the_results": {"notes": ["Spin–orbit coupling is added to the collinear state by second variation. In r²SCAN the spin moments within atomic spheres are Fe 1.23, Co 0.41, Ge −0.05, Si −0.05 μB. The magnetic atoms are taken to be those of Fe.", "The easiest direction comes out as [0.44 0 1]. Spins along [1 0 −0.43] cost 0.0202 meV per magnetic atom more, and along b, the hardest, 0.0560. The barrier between the first two is K = 0.070 MJ/m³, to within about 0.037 from the k-points and how they are summed. K is too near its error, so which direction is easier isn't settled.", "In meV per magnetic atom, the energy along [1 0 −0.43] less that along [0.44 0 1] is made of +0.0196 from spin–orbit coupling in second variation with smearing, +0.0025 from removing the smearing and −0.0018 from the dipolar fields between the atoms (without a sample's shape). Half the change in each element's spin–orbit energy is Fe −0.0081, Co +0.0208, Ge +0.0059, Si +0.0001. That splits what two elements cause together equally between them, and would add up to the first part if second order were exact.", "Orbital moments are means over a site's atoms, projected on orthogonalised (Löwdin) atomic orbitals, in second variation, and positive where parallel to the atom's spin.", "The anisotropy field 2|K|/M would be 0.51 T and the hardness 0.85, but no field, magnetic hardness or energy product is given as a value, since K's sign isn't settled.", "The dipolar part is summed over the spin density of the run without spin–orbit coupling. It leaves out each atom's field on itself, taking an atom to be all the points that lie nearest to it. With touching spheres as the atoms, it would be −0.0016 meV per magnetic atom, in place of −0.0018.", "In its projected form, r²SCAN sees the spin density only along the direction that is being tested, so a tilt of the spins away from that direction has no exchange field. Symmetry lets the spins cant when they lie along some of these directions. The projected form leaves out the energy of that canting, which can exceed the whole anisotropy, and reverse its sign.", "The finest k-mesh has 3,456 points. The directions' energies are summed on it by tetrahedra, which have no smearing but converge more slowly with the k-mesh. The density, the spin and orbital moments and the elements' shares have a Gaussian smearing of 0.1 eV. The PAW data and the cutoff, of 561 eV, are the defaults of the DFT code.", "The remaining notes are on the crystal's structure and ground state.", "The magnetic order is undecided, since the lowest states are too close to rank with confidence."]}, "run_times": {"this_property": ["r²SCAN single point (8 atoms, 432 k-points, spin-polarised): 60 s on 4 vCPUs (Intel Xeon).", "NumPy and SciPy, dipolar sum over the spin density: 4 s on 4 vCPUs (Intel Xeon).", "r²SCAN single point with force-theorem magnetic anisotropy, continued from the converged state (8 atoms, 432 k-points, 3,456-point k-mesh for the non-self-consistent bands, spin-polarised): 8.9 min on 4 vCPUs (Intel Xeon).", "Together these used 40 vCPU-minutes."]}}